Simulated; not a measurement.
{"formula": "Zn2PdCl6", "space_group": "C2/c", "property": "orbital make-up of the electronic states", "method": {"name": "r²SCAN+rVV10, with Löwdin's projections of the states", "program": "our DFT code", "known_error": "In our tests on 61 crystals, our DFT code and VASP agreed within 0.05 eV on a centre and 1 point on a share nine times in ten, but another choice of orbitals often changes a share by 10 to 60% of itself, and typically moves a centre by 0.1 eV, or by 0.3 for an early metal's d and 0.7 for a metal's p."}, "notes": ["Our DFT code projects the states on free atoms' orbitals, made orthogonal by Löwdin's method, and our own script averages over energy, so counts and shares are approximate.", "A shell's centre is the mean energy of the middle 80% of its filled states, over all its element's atoms, and its marks are the means around their 10% and 90% points. Its count includes its share of the bonds, so a formally empty shell has one too.", "In our tests against measurement (in arXiv:1505.05245 and arXiv:2007.11150), r²SCAN put the d states of Zn and Cd 1.6 to 3.2 eV too high.", "Energies are from the valence-band top, and states are counted down to −12 eV, or −17 for Zn 3d and Cl 3p. A shell may have gaps between its marks, so its centre is a mean and needn't be a level. Weight in a distant band can pull a mark far out, and the centre too.", "The shares of the highest filled and the lowest empty state are means over any states that are degenerate with them. Those within 0.3 eV can differ, since a flatter band nearby can outweigh that state.", "The rest of the states lies in shells that aren't named, such as most elements' outer s, or in no orbital, as between the atoms. Most metals' empty p shells aren't projected on, so their neighbours' counts and shares take in part of that weight.", "The remaining notes are on the crystal's structure and ground state.", "In our tests on compounds of Rh, Ir, Pd, Pt or Au with oxygen or a halogen, the gap in r²SCAN+rVV10 was typically 30 to 50% narrower than HSE06's, which may itself be too wide."], "values": {"filled_shells": {"Zn 3d": {"electrons_per_atom": 10.0, "centre_eV": -5.78, "lower_mark_eV": -6.2, "upper_mark_eV": -4.4}, "Pd 4d": {"electrons_per_atom": 8.8, "centre_eV": -1.45, "lower_mark_eV": -4.4, "upper_mark_eV": -0.1}, "Cl 3p": {"electrons_per_atom": 5.5, "centre_eV": -2.55, "lower_mark_eV": -5.1, "upper_mark_eV": -0.9}}, "shares_within_0.3_eV_of_the_valence_band_top_percent": {"Pd 4d": 62, "Cl 3p": 34, "Zn 3d": 1, "the rest": 4}, "shares_within_0.3_eV_of_the_conduction_band_bottom_percent": {"Cl 3p": 48, "Pd 4d": 46, "the rest": 7}, "shares_of_the_highest_filled_state_percent": {"Pd 4d": 59, "Cl 3p": 38, "Zn 3d": 1, "the rest": 3}, "shares_of_the_lowest_empty_state_percent": {"Cl 3p": 46, "Pd 4d": 46, "the rest": 7}}, "structure": {"cell": {"a": 14.368, "b": 10.018, "c": 6.855, "beta": 120.57}, "sites": [["Zn", "8f", 0.2293, 0.1017, 0.1867], ["Pd", "4e", 0, 0.673, 0.25], ["Cl", "8f", 0.0967, 0.3416, 0.5649], ["Cl", "8f", 0.1572, 0.3187, 0.097], ["Cl", "8f", 0.1453, 0.0302, 0.3798]], "relaxed_in": "r²SCAN+rVV10", "starting_structure": "a calculated one from the Alexandria database"}, "ground_state": {"method": "r²SCAN+rVV10", "program": "our DFT code", "energy_above_hull_meV_per_atom": 50, "magnetic_order": "none"}, "run_times": {"this_property": ["Our DFT code, r²SCAN+rVV10 single point with density of states (18 atoms, 4×4×4 k-mesh, 441-point k-mesh for the density of states): 63 s on 16 vCPUs (Intel Xeon)."]}}